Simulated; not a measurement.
{"formula": "Sr6BiP2I3", "space_group": "C2/m", "property": "Bader charges", "method": {"name": "r²SCAN+rVV10, with Bader's analysis of the density", "program": "our DFT code", "known_error": "In our tests on over 100 crystals, our DFT code's and VASP's mean charges of an element differed by 0.01 e in the median, and by about 0.3 e at most, in perchlorates, where our DFT code's match a calculation with all the electrons."}, "notes": ["A Bader charge is not an oxidation state: in a salt it's usually smaller, and in an alloy it also counts how the atoms share the space.", "Our own script averages the atoms' charges, and gives any maximum of the density on a bond between two like atoms of a non-metal or metalloid to those atoms.", "The values leave out spin–orbit coupling.", "The remaining notes are on the crystal's structure and ground state.", "Without spin–orbit coupling, the gap in r²SCAN+rVV10 of a compound of Pb, Bi or Po can be far wider than the real one, as it is in PbTe and Bi₂Te₃.", "With spin–orbit coupling a gap in r²SCAN+rVV10 is usually too narrow, so it needn't be nearer the real one than the gap without."], "structure": {"cell": {"a": 20.537, "b": 4.621, "c": 9.469, "beta": 104.72}, "sites": [["Sr", "4i", 0.1632, 0, 0.1256], ["Sr", "4i", 0.1799, 0, 0.5551], ["Sr", "4i", 0.483, 0, 0.7577], ["Bi", "2a", 0, 0, 0], ["P", "4i", 0.331, 0, 0.6597], ["I", "2c", 0, 0, 0.5], ["I", "4i", 0.3342, 0, 0.1677]], "relaxed_in": "r²SCAN+rVV10", "starting_structure": "a calculated one from the Alexandria database"}, "values": {"mean_charges_e": {"Sr": 1.44, "Bi": -1.93, "P": -2.06, "I": -0.87}, "mean_basin_volumes_Å3": {"Sr": 21.3, "Bi": 56.3, "P": 44.8, "I": 53.6}}, "ground_state": {"method": "r²SCAN+rVV10", "program": "our DFT code", "energy_above_hull_meV_per_atom": 19, "magnetic_order": "none"}, "run_times": {"this_property": ["Our DFT code, r²SCAN+rVV10 single point with Bader charges (12 atoms, 96 k-points): 18 s on 16 vCPUs (Intel Xeon)."]}}